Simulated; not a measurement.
{"formula": "Ba2Ag4SnSb3", "space_group": "P-4m2", "property": "plasma frequency and Fermi velocity", "method": {"name": "r²SCAN+rVV10", "program": "The DFT code and BoltzTraP2 26.3.1", "known_error": "In our tests on 28 metals, its plasma frequencies missed the measured ones by 13% in the median and were mostly too high, most of all in the magnets Fe and FeSn, at 1.7 and 2.6 times the measured."}, "notes": ["BoltzTraP2 interpolated the bands from 3360 irreducible k-points. The sums over the Fermi surface are at 300 K, without spin–orbit coupling. The plasma frequency is Drude's, unscreened. All electrons are taken to have one mean free path λ, which isn't calculated. Correlations that make electrons heavier are left out."], "structure": {"cell": {"a": 4.755, "c": 11.785}, "sites": [["Ba", "2g", 0, 0.5, 0.24], ["Ag", "1a", 0, 0, 0], ["Ag", "1b", 0.5, 0.5, 0], ["Ag", "2g", 0, 0.5, 0.6357], ["Sn", "1c", 0.5, 0.5, 0.5], ["Sb", "1d", 0, 0, 0.5], ["Sb", "2g", 0, 0.5, 0.8678]], "relaxed_in": "r²SCAN+rVV10", "starting_structure": "a calculated one from the Alexandria database"}, "values": {"plasma_frequency_eV": 2.61, "rms_fermi_velocity_1e5_m_per_s": 4.29, "resistivity_times_mean_free_path_1e-16_ohm_m2": 34.2, "lowest_plasma_frequency_eV": 1.57, "highest_plasma_frequency_eV": 3.0, "resistivity_times_mean_free_path_along_best_axis_1e-16_ohm_m2": 26.6, "resistivity_times_mean_free_path_along_worst_axis_1e-16_ohm_m2": 78.7}, "ground_state": {"method": "r²SCAN+rVV10", "program": "dft", "energy_above_hull_meV_per_atom": 3, "magnetic_order": "none"}, "notes_on_the_results": {"notes": ["The plasma frequency is 3.00 eV in the ab plane and 1.57 along c, with a root mean square of 2.61. On their own k-mesh, these sums have 0.38 states per eV and atom at the Fermi level.", "The resistivity times λ is 26.6 × 10⁻¹⁶ Ω m² in the ab plane and 78.7 along c, with a harmonic mean of 34.2."]}, "run_times": {"this_property": ["r²SCAN+rVV10 single point with band energies, 14 runs (10 atoms, 192 k-points): from 10 s (bands at 40 k-points) to 65 s (bands at 1,120 k-points) on 16 vCPUs (AMD EPYC), summing to 9.4 min.", "BoltzTraP2, band interpolation and Boltzmann transport, 5 runs (10 atoms): from 4 s (5 bands, 40 irreducible k-points) to 16 s (6 bands, 1,260 irreducible k-points) on 4 vCPUs (Intel Xeon), summing to 39 s.", "BoltzTraP2, band interpolation and Boltzmann transport (10 atoms, 6 bands, 3,360 irreducible k-points): 67 s on 32 vCPUs (AMD EPYC).", "Together these used 3.1 vCPU-hours."]}}